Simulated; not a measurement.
{"formula": "SrF2", "space_group": "Fm-3m", "property": "the elastic constants, and the bulk, shear and Young's moduli", "method": {"name": "small strains, starting from the crystal as relaxed in r²SCAN", "program": "VASP 6.6.1", "run_in": "r²SCAN", "as_run": ["VASP strained the relaxed crystal, in r²SCAN."], "in_general": "The cell is strained slightly along each independent direction, its atoms are relaxed, and the elastic constants are read from the stresses, in the ground state's own method and magnetic order. The moduli are Hill's means for a dense polycrystal at 0 K. They say how a perfect crystal gives at first, and nothing of when it yields or breaks. Our DFT code, VASP or ABINIT gives the forces and stresses, and our own scripts fit the constants to them. Outside our DFT code they also relax the atoms, and they correct VASP's stress for its cutoff."}, "notes": ["VASP strained the relaxed crystal, in r²SCAN."], "structure": {"cell": {"a": 5.788}, "sites": [["Sr", "4a", 0, 0, 0], ["F", "8c", 0.25, 0.25, 0.25]], "relaxed_in": "r²SCAN", "starting_structure": "a measured one from the Crystallography Open Database"}, "values": {"bulk_modulus_in_GPa": 75, "shear_modulus_in_GPa": 36, "Young's_modulus_in_GPa": 94}, "notes_on_the_results": {"notes": ["Elastic constants in GPa (atoms relaxed under strains of about 1%): C₁₁ = 129, C₁₂ = 48.5, C₄₄ = 33.9.", "A polycrystal, by Hill's mean: bulk modulus 75.3 GPa, shear modulus 36.3 GPa, Young's modulus 93.7 GPa, Poisson's ratio 0.29."]}, "run_times": {"this_calculation": ["The learned potential PET-OMat, finite-difference Hessian to precondition DFT's relaxation, 2 runs (3 atoms): 9 s each on 4 vCPUs (AMD EPYC).", "VASP, r²SCAN relaxation in a fixed cell for the elastic constants, 2 runs (3 atoms, 7×7×7 k-mesh, 2 steps): 43 to 47 s each on 4 vCPUs (AMD EPYC).", "Together these used 7.2 vCPU-minutes."]}}